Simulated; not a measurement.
{"formula": "Ti2Fe2CoPtAl2", "space_group": "P-4m2", "property": "magnetocrystalline anisotropy and orbital moments", "method": {"name": "r²SCAN with spin–orbit coupling, in the projected form, by second variation, summed by tetrahedra", "program": "dft", "known_error": "On 20 ferromagnetic metals in our tests, given their measured structures and orders, it had the measured easy direction for 16 and the anisotropy constant within a factor of two for 10, but another order can reverse its sign. r²SCAN has no unique form for spins that can tilt. On 60 random magnets with small cells, in the DFT code but with smearing, older PAW data and coarser k-meshes, the spin–orbit part in its multicollinear form, which we trust less, differed from the projected form's by a median of 21%, and had the other sign for 6. In the projected form, second variation came within 10% of self-consistent runs for 56 of the 58 of those that had both."}, "notes": ["With so heavy an element, second variation can be a third off a self-consistent result.", "The anisotropy is for 0 K, and includes the dipolar energy. We haven't tested the orbital moments against measurements.", "The remaining notes are on the crystal's structure and ground state.", "r²SCAN puts the magnetic metals Cr, Fe and Co too low in energy beside many of their compounds, so one that has been made can seem unstable, most of all where that element is among its competing phases.", "r²SCAN can give a metal moments that are too large, or that the real one lacks, and can choose the wrong order."], "caution": "The crystal's structure or ground state is in some doubt; see the notes after the results.", "structure": {"cell": {"a": 4.172, "c": 5.987}, "sites": [["Ti", "2g", 0, 0.5, 0.2366], ["Fe", "1a", 0, 0, 0], ["Fe", "1c", 0.5, 0.5, 0.5], ["Co", "1b", 0.5, 0.5, 0], ["Pt", "1d", 0, 0, 0.5], ["Al", "2g", 0, 0.5, 0.7585]], "relaxed_in": "r²SCAN", "starting_structure": "a calculated one from the Open Quantum Materials Database"}, "values": {"anisotropy_constant_MJ_per_m3": 0.003, "anisotropy_energy_meV_per_magnetic_atom": 0.0006, "hard_axis": "[1 −1 0]", "direction_is_clear_of_the_k_point_error": false, "orbital_moments_μB": {"spins along [110]": {"Fe1": 0.02, "Fe2": 0.034, "Co": 0.036, "Pt": 0.011}, "spins along c": {"Fe1": 0.017, "Fe2": 0.036, "Co": 0.034, "Pt": 0.011}}}, "ground_state": {"method": "r²SCAN", "program": "dft", "energy_above_hull_meV_per_atom": 9, "magnetic_order": "antiferromagnetic", "kind_of_order_is_decided_in_this_method": false}, "notes_on_the_results": {"notes": ["In the calculated order, spins are opposed in half of the Co–Fe1 pairs at 2.95 Å and in none of the Co–Fe2 pairs at 2.99 Å. An element's sites are numbered as they come in the structure. The real crystal's pattern can be another.", "Spin–orbit coupling is added to the collinear state by second variation. In r²SCAN the spin moments within atomic spheres are Fe1 ±1.20, Fe2 ±1.62, Co ±1.09, Pt ±0.08 μB. The magnetic atoms are taken to be those of Fe1, Fe2 and Co.", "The easiest direction comes out as [110]. Spins along c cost 0.001 meV per magnetic atom more, and along [1 −1 0], the hardest, 1.261. The barrier between the first two is K = 0.00 MJ/m³, to within about 0.04 from the k-points and how they are summed. K is too near its error, so which direction is easier isn't settled. The order has less symmetry than the crystal, and these directions are for one of its domains.", "In meV per magnetic atom, the energy along c less that along [110] is made of +0.0118 from spin–orbit coupling in second variation with smearing, −0.0098 from removing the smearing and −0.0014 from the dipolar fields between the atoms (without a sample's shape). Half the change in each element's spin–orbit energy is Ti +0.0006, Fe −0.0088, Co +0.0073, Pt −0.0129, Al +0.0005. That splits what two elements cause together equally between them, and would add up to the first part if second order were exact. Here the shares add up to −0.0133, which is far from it, so they are at best a rough guide to which element causes the anisotropy.", "Orbital moments are means over a site's atoms, projected on orthogonalised (Löwdin) atomic orbitals, in second variation, and positive where parallel to the atom's spin.", "The dipolar part is summed over the spin density of the run without spin–orbit coupling. It leaves out each atom's field on itself, taking an atom to be all the points that lie nearest to it. With touching spheres as the atoms, it would be −0.0013 meV per magnetic atom, in place of −0.0014.", "In its projected form, r²SCAN sees the spin density only along the direction that is being tested, so a tilt of the spins away from that direction has no exchange field.", "The finest k-mesh has 6,750 points. The directions' energies are summed on it by tetrahedra, which have no smearing but converge more slowly with the k-mesh. The density, the spin and orbital moments and the elements' shares have a Gaussian smearing of 0.1 eV. The PAW data and the cutoff, of 627 eV, are the defaults of the DFT code.", "The remaining notes are on the crystal's structure and ground state.", "In its magnetic order, a distortion strains the crystal by up to 0.9%, which is averaged out in the structure that is given."]}, "run_times": {"this_property": ["r²SCAN single point (16 atoms, 250 k-points, spin-polarised): 80 s on 8 vCPUs (Intel Xeon).", "NumPy and SciPy, dipolar sum over the spin density: 8 s on 8 vCPUs (Intel Xeon).", "r²SCAN single point with force-theorem magnetic anisotropy, continued from the converged state, 2 runs (16 atoms, 250 k-points, spin-polarised): 11 min (2,000-point k-mesh for the non-self-consistent bands) and 27 min (6,750-point k-mesh for the non-self-consistent bands) on 8 vCPUs (Intel Xeon).", "Together these used 5.3 vCPU-hours."]}}